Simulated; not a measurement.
{"material": "HfO2 with La on 6.25% of the cation sites, Sc on 6.25% of the cation sites and compensating vacancies on 3.12% of the O sites, stress-free", "wanted": "its permittivity, stiffness and piezoelectric constants", "series": ["HfO2 with 2 La on cation sites, 2 X on cation sites and 2 anion vacancies, in a cell of 32 formula units, stress-free: the element X changes", "Fluorite oxides with 2 La on cation sites, 2 Sc on cation sites and 2 anion vacancies, in a cell of 32 formula units, stress-free: the host changes", "HfO2 with n La on cation sites, n Sc on cation sites and n anion vacancies, in a cell of 32 formula units, stress-free: the number n changes", "HfO2 with 2 X on cation sites, 2 Sc on cation sites and 2 anion vacancies, in a cell of 32 formula units, stress-free: the element X changes"], "method": "Plane-wave PAW DFT in our DFT code, at 0 K, in a neutral periodic cell of 32 formula units, Hf28La2Sc2O62, with a smooth cutoff centred at 570 eV (510 in HSE06). Structures were searched with the learned potential PET-MAD, and relaxed on the forces of r²SCAN+rVV10. The cations are in one fixed quasi-random arrangement. Vacancies and guest anions are on the lowest sites that a search of each stress-free phase found. The search for the tetragonal phase leans against forms in which Hf and Zr lose their eighth bond, so such a form can lie lower. The cell's edges are relaxed and its angles held, but for the monoclinic one. Values in r²SCAN, PBEsol, LDA and HSE06 are each relaxed again in that functional, on its own lattice. Gaps are between the last filled and the first empty level on four k-points that include Γ, after a search for lower electronic states. Optical permittivities and Born charges are by perturbation theory, on k-points that our DFT code refines. The ions' harmonic response, the stiffness and the Berry phases are by finite differences on the k-point (¼, ¼, ¼), and in HSE06 on those four points.", "definitions": "Permittivities are relative and at fixed strain, stiffnesses are at fixed field, and piezoelectric constants are the proper ones. All are those of one domain, with no part from moving walls, hopping defects or a change of phase. Axes 1, 2 and 3 are x, y and z, which lie along or near each cell's a, b and c. In the polar phase a is the long axis, and c points along the polarisation as counted from the fluorite structure. The tetragonal phase has a cell like the fluorite's, and its fourfold axis is that of its largest shift, which is usually a. d33f is along c, with the plane across it clamped. A mean is a third of the trace. The effective polar frequency is that at which one vibration with all the Born charges' strength would give the ions' part of the permittivity. The shifts are means along axis 3, for a field or a strain along it, and linearity is tested only there. Coordinations are Hoppe's effective ones.", "known_errors": ["Mean errors of r²SCAN+rVV10 against measurements at room temperature, with marks that were set beforehand: monoclinic and polar fluorites' static permittivity, 17% on 4 values (mark 25%); bulk yttria-stabilised zirconia's static permittivity, 21% on 4 values (mark 20%) and 44% on 1 change with doping, which misses; doped tetragonal and cubic films' static permittivity, 41% on 6 values (mark 25%), which misses; yttria-stabilised zirconia's optical permittivity, 9% on 1 value (mark 10%).", "For HfO2 and its alloys alone, the sizes were off by these amounts: static permittivity −31 to +145% (8 values).", "For ZrO2 and its alloys alone, the sizes were off by these amounts: static permittivity −11 to +27% (6 values); optical permittivity +9% (1 value).", "Laboratories differ by up to about half on these permittivities. Stiffnesses, piezoelectric constants, strained films and uncompensated vacancies weren't checked against measurements.", "Against denser k-meshes, in one or two doped cells, the semilocal permittivities, stiffnesses and e33 moved by 0.2% at most, and the shears' e by under 2%, but the one k-point splits tetragonal HfO2's two equal principal values by up to 6%.", "In 16 polar cells VASP, along our DFT code's patterns of shifts, differed on average by 2.9% in the ions' part of ε33, 3.7% in e33 and 0.6% in C33.", "In 3 doped hafnias, the standard deviation between two or three quasi-random arrangements was 0 to 2% in the monoclinic phase's mean static permittivity, 1 to 5% in the polar one's, 18 to 39% in the tetragonal one's and 7 to 43% in e33.", "In 5 doped zirconias, the standard deviation between two or three quasi-random arrangements was 0 to 1% in the monoclinic phase's mean static permittivity, 1 to 10% in the polar one's, 2 to 7% in the tetragonal one's and 3 to 32% in e33."], "doubts": ["Some of these results are doubtful; see the notes after them."], "phases": {"polar orthorhombic (Pca2₁)": {"mean_static_permittivity": {"r²SCAN+rVV10": 21.9, "r²SCAN": 22.7, "PBEsol": 23.4, "LDA": 22.1, "HSE06": 22.0}, "static_permittivity_11_22_33": {"r²SCAN+rVV10": [19.9, 22.1, 23.7], "r²SCAN": [20.5, 23.0, 24.5], "PBEsol": [21.1, 24.0, 25.0], "LDA": [20.0, 22.7, 23.7], "HSE06": [19.8, 22.2, 24.1]}, "mean_optical_permittivity": {"r²SCAN+rVV10": 4.7, "r²SCAN": 4.67, "PBEsol": 5.1, "LDA": 5.12, "HSE06": 4.36}, "e33_C_per_m2": {"r²SCAN+rVV10": -1.49, "r²SCAN": -1.4, "PBEsol": -1.41, "LDA": -1.55, "HSE06": -1.43}, "e31_C_per_m2": {"r²SCAN+rVV10": -1.28, "r²SCAN": -1.57, "PBEsol": -1.23, "LDA": -0.93, "HSE06": -1.65}, "e32_C_per_m2": {"r²SCAN+rVV10": -1.62, "r²SCAN": -1.61, "PBEsol": -1.55, "LDA": -1.54, "HSE06": -1.56}, "e15_C_per_m2": {"r²SCAN+rVV10": -0.19, "r²SCAN": -0.27, "PBEsol": -0.18, "LDA": -0.09, "HSE06": -0.3}, "e24_C_per_m2": {"r²SCAN+rVV10": 0.49, "r²SCAN": 0.47, "PBEsol": 0.54, "LDA": 0.58, "HSE06": 0.41}, "d33_pm_per_V": {"r²SCAN+rVV10": -2.6, "r²SCAN": -2.1, "PBEsol": -2.5, "LDA": -3.1, "HSE06": -2.2}, "d31_pm_per_V": {"r²SCAN+rVV10": -1.7, "r²SCAN": -3.1, "PBEsol": -1.7, "LDA": -0.3, "HSE06": -3.8}, "d32_pm_per_V": {"r²SCAN+rVV10": -3.1, "r²SCAN": -2.9, "PBEsol": -3.1, "LDA": -3.2, "HSE06": -2.5}, "d15_pm_per_V": {"r²SCAN+rVV10": -2.4, "r²SCAN": -3.8, "PBEsol": -2.5, "LDA": -1.0, "HSE06": -4.7}, "d24_pm_per_V": {"r²SCAN+rVV10": 5.6, "r²SCAN": 5.6, "PBEsol": 6.7, "LDA": 6.8, "HSE06": 4.8}, "d33f_pm_per_V": {"r²SCAN+rVV10": -4.07, "r²SCAN": -3.82, "PBEsol": -3.99, "LDA": -4.21, "HSE06": -3.88}, "C11_C22_C33_GPa": {"r²SCAN+rVV10": [359, 359, 367], "r²SCAN": [336, 358, 367], "PBEsol": [341, 346, 354], "LDA": [376, 362, 368], "HSE06": [324, 367, 372]}, "C23_C13_C12_GPa": {"r²SCAN+rVV10": [118, 108, 136], "r²SCAN": [117, 99, 127], "PBEsol": [116, 107, 133], "LDA": [123, 124, 150], "HSE06": [117, 92, 123]}, "C44_C55_C66_GPa": {"r²SCAN+rVV10": [88, 79, 111], "r²SCAN": [85, 72, 107], "PBEsol": [81, 72, 104], "LDA": [86, 81, 112], "HSE06": [86, 68, 105]}, "Hill_bulk_and_shear_moduli_GPa": {"r²SCAN+rVV10": [201, 102], "r²SCAN": [193, 99], "PBEsol": [194, 95], "LDA": [211, 101], "HSE06": [191, 98]}, "gap_eV": {"r²SCAN+rVV10": 3.94, "r²SCAN": 3.98, "PBEsol": 3.48, "LDA": 3.45, "HSE06": 5.06}, "lattice_constants_A": {"r²SCAN+rVV10": [5.249, 5.035, 5.094], "r²SCAN": [5.266, 5.048, 5.111], "PBEsol": [5.244, 5.035, 5.092], "LDA": [5.196, 4.993, 5.046], "HSE06": [5.265, 5.054, 5.113]}, "what_explains_them_in_r²SCAN+rVV10": {"volume_per_cation_site_A3": 33.66, "density_g_per_cm3": 9.8, "by_element": {"La": {"coordination": 6.3, "bond_A": 2.395, "bader_charge_e": 2.12, "mean_born_charge_e": 4.27, "shift_against_O_pm_per_MV_per_cm": 1.13, "shift_against_O_pm_per_percent_of_strain": -2.37}, "Hf": {"coordination": 6.5, "bond_A": 2.125, "bader_charge_e": 2.72, "mean_born_charge_e": 5.15, "shift_against_O_pm_per_MV_per_cm": 0.79, "shift_against_O_pm_per_percent_of_strain": -0.99}, "Sc": {"coordination": 6.8, "bond_A": 2.165, "bader_charge_e": 2.14, "mean_born_charge_e": 4.01, "shift_against_O_pm_per_MV_per_cm": 0.81, "shift_against_O_pm_per_percent_of_strain": -1.26}, "O": {"coordination": 3.3, "bond_A": 2.132, "bader_charge_e": -1.37, "mean_born_charge_e": -2.59}}, "anions'_mean_polar_shift_A": 0.267, "vacancies'_and_guest_anions'_sites": [{"what": "anion vacancy", "bonded_sites": ["Hf", "Hf", "La"], "nearest_dopant_A": 2.0, "nearest_vacancy_A": 8.9}, {"what": "anion vacancy", "bonded_sites": ["Hf", "Hf", "La"], "nearest_dopant_A": 2.0, "nearest_vacancy_A": 8.9}], "effective_polar_frequency_per_cm": 296, "ions'_part_of_the_permittivity_33": {"linear": 19.1, "between fields of ±1 MV/cm": 19.1}, "with_the_ions_clamped": {"e33_C_per_m2": 0.53, "C33_GPa": 428}, "ions'_part_of_e33_C_per_m2": {"linear": -2.02, "between strains of ±0.5%": -2.03}}}, "tetragonal (P4₂/nmc)": {"mean_static_permittivity": {"r²SCAN+rVV10": 34.4, "r²SCAN": 36.1, "PBEsol": 33.7, "LDA": 34.2, "HSE06": 31.5}, "static_permittivity's_principal_values": {"r²SCAN+rVV10": [24.2, 32.8, 46.2], "r²SCAN": [24.6, 34.8, 48.9], "PBEsol": [25.3, 31.5, 44.2], "LDA": [25.1, 30.7, 46.7], "HSE06": [23.9, 30.1, 40.5]}, "mean_optical_permittivity": {"r²SCAN+rVV10": 4.71, "r²SCAN": 4.69, "PBEsol": 5.12, "LDA": 5.14, "HSE06": 4.39}, "Hill_bulk_and_shear_moduli_GPa": {"r²SCAN+rVV10": [215, 75]}, "gap_eV": {"r²SCAN+rVV10": 4.72, "r²SCAN": 4.74, "PBEsol": 4.18, "LDA": 4.15, "HSE06": 5.91}, "lattice_constants_A": {"r²SCAN+rVV10": [5.162, 5.09, 5.084], "r²SCAN": [5.179, 5.102, 5.097], "PBEsol": [5.155, 5.088, 5.08], "LDA": [5.105, 5.046, 5.037], "HSE06": [5.175, 5.104, 5.098]}, "share_of_Hf_and_Zr_with_eight_bonds_of_those_that_vacancies_allow": {"r²SCAN+rVV10": 0.52, "r²SCAN": 0.38, "PBEsol": 0.38, "LDA": 0.48, "HSE06": 0.38}, "what_explains_them_in_r²SCAN+rVV10": {"volume_per_cation_site_A3": 33.39, "density_g_per_cm3": 9.88, "by_element": {"La": {"coordination": 7.2, "bond_A": 2.45, "bader_charge_e": 2.15, "mean_born_charge_e": 4.25, "shift_against_O_pm_per_MV_per_cm": 1.45}, "Hf": {"coordination": 6.7, "bond_A": 2.136, "bader_charge_e": 2.73, "mean_born_charge_e": 5.2, "shift_against_O_pm_per_MV_per_cm": 1.58}, "Sc": {"coordination": 6.3, "bond_A": 2.134, "bader_charge_e": 2.12, "mean_born_charge_e": 3.89, "shift_against_O_pm_per_MV_per_cm": 1.39}, "O": {"coordination": 3.4, "bond_A": 2.142, "bader_charge_e": -1.37, "mean_born_charge_e": -2.61}}, "largest_shear_stress_that_the_held_shape_leaves_GPa": 1.4, "anions'_mean_tetragonal_shift_along_a_b_c_A": [0.23, 0.05, 0.02], "vacancies'_and_guest_anions'_sites": [{"what": "anion vacancy", "bonded_sites": ["Hf", "Hf", "Hf", "La"], "nearest_dopant_A": 2.1, "nearest_vacancy_A": 6.5}, {"what": "anion vacancy", "bonded_sites": ["Hf", "Hf", "La", "Sc"], "nearest_dopant_A": 2.1, "nearest_vacancy_A": 6.5}], "effective_polar_frequency_per_cm": 226, "ions'_part_of_the_permittivity_33": {"linear": 35.4, "between fields of ±1 MV/cm": 37.7}}}, "monoclinic (P2₁/c)": {"mean_static_permittivity": {"r²SCAN+rVV10": 18.5, "r²SCAN": 18.3, "PBEsol": 18.7, "LDA": 18.1, "HSE06": 17.5}, "static_permittivity's_principal_values": {"r²SCAN+rVV10": [16.0, 18.6, 20.9], "r²SCAN": [15.6, 18.9, 20.4], "PBEsol": [16.1, 19.2, 20.9], "LDA": [15.7, 18.4, 20.2], "HSE06": [15.0, 18.0, 19.3]}, "mean_optical_permittivity": {"r²SCAN+rVV10": 4.53, "r²SCAN": 4.49, "PBEsol": 4.89, "LDA": 4.92, "HSE06": 4.2}, "Hill_bulk_and_shear_moduli_GPa": {"r²SCAN+rVV10": [147, 84]}, "gap_eV": {"r²SCAN+rVV10": 4.46, "r²SCAN": 4.46, "PBEsol": 3.93, "LDA": 3.9, "HSE06": 5.58}, "lattice_constants_A": {"r²SCAN+rVV10": [5.268, 5.124, 5.198], "r²SCAN": [5.299, 5.153, 5.203], "PBEsol": [5.28, 5.139, 5.191], "LDA": [5.223, 5.087, 5.152], "HSE06": [5.306, 5.167, 5.198]}, "what_explains_them_in_r²SCAN+rVV10": {"angles_deg": [90.0, 90.0, 97.9], "volume_per_cation_site_A3": 34.74, "density_g_per_cm3": 9.495, "by_element": {"La": {"coordination": 6.9, "bond_A": 2.403, "bader_charge_e": 2.15, "mean_born_charge_e": 4.23, "shift_against_O_pm_per_MV_per_cm": 0.61}, "Hf": {"coordination": 6.5, "bond_A": 2.123, "bader_charge_e": 2.71, "mean_born_charge_e": 5.09, "shift_against_O_pm_per_MV_per_cm": 0.54}, "Sc": {"coordination": 5.7, "bond_A": 2.111, "bader_charge_e": 2.11, "mean_born_charge_e": 3.89, "shift_against_O_pm_per_MV_per_cm": 0.63}, "O": {"coordination": 3.3, "bond_A": 2.129, "bader_charge_e": -1.36, "mean_born_charge_e": -2.56}}, "largest_shear_stress_that_the_held_shape_leaves_GPa": 1.3, "vacancies'_and_guest_anions'_sites": [{"what": "anion vacancy", "bonded_sites": ["Hf", "Hf", "Sc"], "nearest_dopant_A": 2.1, "nearest_vacancy_A": 8.6}, {"what": "anion vacancy", "bonded_sites": ["Hf", "Hf", "Sc"], "nearest_dopant_A": 2.1, "nearest_vacancy_A": 8.6}], "effective_polar_frequency_per_cm": 323, "ions'_part_of_the_permittivity_33": {"linear": 13.9, "between fields of ±1 MV/cm": 14.0}}}}, "changes": {"from": "HfO2, stress-free", "the polar phase's mean static permittivity": {"r²SCAN+rVV10": 1.0, "r²SCAN": 1.1, "PBEsol": 1.1, "LDA": 1.0, "HSE06": 1.2, "methods_agree_on_the_sign": "yes"}, "the polar phase's e33, in C/m²": {"r²SCAN+rVV10": -0.09, "r²SCAN": -0.13, "PBEsol": -0.07, "LDA": -0.08, "HSE06": -0.13, "methods_agree_on_the_sign": "yes"}, "the polar phase's d33 with its plane clamped, in pm/V": {"r²SCAN+rVV10": -0.65, "r²SCAN": -0.72, "PBEsol": -0.57, "LDA": -0.57, "HSE06": -0.77, "methods_agree_on_the_sign": "yes"}, "the tetragonal phase's mean static permittivity": {"r²SCAN+rVV10": -45.2, "r²SCAN": -86.0, "PBEsol": -51.7, "LDA": -22.0, "HSE06": -49.8, "methods_agree_on_the_sign": "yes"}, "the monoclinic phase's mean static permittivity": {"r²SCAN+rVV10": 1.2, "r²SCAN": 0.7, "PBEsol": 0.5, "LDA": 0.6, "HSE06": 0.5, "methods_agree_on_the_sign": "yes"}}, "r²SCAN+rVV10_structure_of_the_polar_phase": {"cell_A": [[10.498, 0.0, 0.0], [0.0, 10.071, 0.0], [0.0, 0.0, 10.188]], "fractional_positions": {"La": "0.9960 0.0097 0.9972; 0.4976 0.5065 0.4966", "Hf": "0.9877 0.9932 0.4998; 0.0114 0.7537 0.7517; 0.0156 0.7539 0.2478; 0.9784 0.4835 0.9979; 0.9757 0.4921 0.5060; 0.0138 0.2631 0.7453; 0.0110 0.2675 0.2711; 0.7634 0.9901 0.7413; 0.7643 0.9929 0.2474; 0.7377 0.7564 0.9977; 0.7525 0.7624 0.4888; 0.7621 0.4850 0.2525; 0.7254 0.2592 0.0003; 0.7290 0.2512 0.4999; 0.4796 0.9941 0.0041; 0.4802 0.9850 0.4970; 0.5134 0.7664 0.7710; 0.5155 0.7616 0.2439; 0.4886 0.4907 0.0011; 0.5178 0.2558 0.7500; 0.2638 0.9872 0.7511; 0.2646 0.9881 0.2566; 0.2310 0.7504 0.9994; 0.2261 0.7564 0.5002; 0.2659 0.4912 0.7481; 0.2647 0.4879 0.2437; 0.2527 0.2646 0.9908; 0.2380 0.2600 0.4999", "Sc": "0.7630 0.4872 0.7545; 0.5139 0.2541 0.2497", "O": "0.8615 0.8553 0.8668; 0.8869 0.8533 0.6200; 0.8720 0.8590 0.3704; 0.8786 0.8432 0.1255; 0.9304 0.5866 0.8262; 0.7965 0.5875 0.5700; 0.9205 0.5937 0.3294; 0.8135 0.5849 0.0720; 0.8716 0.3418 0.8819; 0.8820 0.3545 0.6263; 0.8665 0.3527 0.3820; 0.8839 0.3522 0.1335; 0.9252 0.0897 0.7874; 0.8110 0.0766 0.5550; 0.9380 0.0876 0.3089; 0.8081 0.0978 0.0772; 0.6134 0.9024 0.8781; 0.6301 0.8508 0.6220; 0.6189 0.8891 0.3759; 0.6329 0.8944 0.1242; 0.6768 0.6591 0.8219; 0.6659 0.6468 0.3378; 0.5645 0.6648 0.0652; 0.6137 0.3899 0.8769; 0.6371 0.3758 0.6316; 0.6268 0.3807 0.3699; 0.6316 0.3976 0.1234; 0.6801 0.1532 0.8245; 0.5704 0.1377 0.5837; 0.6787 0.1494 0.3254; 0.5575 0.1602 0.0681; 0.3658 0.8534 0.8809; 0.3857 0.8520 0.6310; 0.3661 0.8449 0.3790; 0.3828 0.8582 0.1270; 0.4365 0.5881 0.8095; 0.3078 0.5967 0.5768; 0.4232 0.5927 0.2899; 0.3111 0.5789 0.0559; 0.3722 0.3590 0.8715; 0.3764 0.3423 0.6284; 0.3588 0.3579 0.3704; 0.3843 0.3551 0.1209; 0.4200 0.0942 0.8300; 0.3125 0.0848 0.5715; 0.4279 0.0833 0.3254; 0.2933 0.0876 0.0740; 0.1231 0.8798 0.8690; 0.1314 0.8947 0.6240; 0.1153 0.8925 0.3752; 0.1398 0.8771 0.1318; 0.1787 0.6527 0.8212; 0.0566 0.6599 0.5722; 0.1778 0.6532 0.3254; 0.0697 0.6409 0.0799; 0.1217 0.3918 0.8765; 0.1314 0.3953 0.6254; 0.1125 0.4007 0.3792; 0.1273 0.3519 0.1222; 0.1660 0.1467 0.8393; 0.0651 0.1645 0.5642; 0.1774 0.1574 0.3197"}}, "notes_on_the_results": {"doubts": ["In every method the tetragonal cell has distorted with the cell's own period, and only 38 to 52% of the Hf and Zr that could have eight bonds keep them. That can halve its permittivity."]}, "run_times": ["one phase's search with PET-MAD, and its r²SCAN+rVV10 relaxations in our DFT code, 6 runs (94 atoms): 805 to 5,421 s each on 8 vCPUs (AMD EPYC, Intel Xeon).", "r²SCAN+rVV10 relaxations and responses to fields and strains, for 3 phases, in our DFT code (94 atoms): 5,094 s on 16 vCPUs (AMD EPYC).", "the phases relaxed again in r²SCAN, in our DFT code, with steps from PET-MAD (94 atoms): 239 s on 8 vCPUs (AMD EPYC).", "r²SCAN relaxations and responses to fields and strains, for 3 phases, in our DFT code (94 atoms): 2,199 s on 16 vCPUs (AMD EPYC).", "the phases relaxed again in PBEsol, in our DFT code, with steps from PET-MAD (94 atoms): 262 s on 8 vCPUs (AMD EPYC).", "PBEsol relaxations and responses to fields and strains, for 3 phases, in our DFT code (94 atoms): 1,249 s on 16 vCPUs (AMD EPYC).", "the phases relaxed again in LDA, in our DFT code, with steps from PET-MAD (94 atoms): 224 s on 8 vCPUs (AMD EPYC).", "LDA relaxations and responses to fields and strains, for 3 phases, in our DFT code (94 atoms): 1,817 s on 16 vCPUs (AMD EPYC).", "HSE06 relaxations and responses to fields and strains, for 3 phases, in our DFT code (94 atoms): 455 s on one H200."]}